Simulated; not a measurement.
{"formula": "Cs6HgS4", "space_group": "P6_3mc", "property": "orbital make-up of the electronic states", "method": {"name": "r²SCAN+rVV10, with Löwdin's projections of the states", "program": "our DFT code", "known_error": "In our tests on 61 crystals, our DFT code and VASP agreed within 0.05 eV on a centre and 1 point on a share nine times in ten, but another choice of orbitals often changes a share by 10 to 60% of itself, and typically moves a centre by 0.1 eV, or by 0.3 for an early metal's d and 0.7 for a metal's p."}, "notes": ["Our DFT code projects the states on free atoms' orbitals, made orthogonal by Löwdin's method, and our own script averages over energy, so counts and shares are approximate.", "A shell's centre is the mean energy of the middle 80% of its filled states, over all its element's atoms, and its marks are the means around their 10% and 90% points. Its count includes its share of the bonds, so a formally empty shell has one too.", "Energies are from the valence-band top, and states are counted down to −17 eV. A shell may have gaps between its marks, so its centre is a mean and needn't be a level. Weight in a distant band can pull a mark far out, and the centre too.", "The shares of the highest filled and the lowest empty state are means over any states that are degenerate with them. Those within 0.3 eV can differ, since a flatter band nearby can outweigh that state.", "The empty d shell of Cs isn't projected on, so the other atoms' shares take in part of that weight.", "These states are calculated without spin–orbit coupling, which would split Cs 5p and Hg 5d.", "The remaining notes are on the crystal's structure and ground state.", "The gap in r²SCAN+rVV10 is typically 20 to 30% too narrow, by our tests."], "caution": "Some of these results are doubtful; see the notes after them.", "structure": {"cell": {"a": 10.733, "c": 8.271}, "sites": [["Cs", "6c", 0.1474, 0.8526, 0], ["Cs", "6c", 0.4707, 0.5293, 0.3181], ["Hg", "2b", "1/3", "2/3", 0.7002], ["S", "2b", "1/3", "2/3", 0.0203], ["S", "6c", 0.1978, 0.8022, 0.6062]], "relaxed_in": "r²SCAN+rVV10", "starting_structure": "a calculated one from the Open Quantum Materials Database"}, "values": {"filled_shells": {"Cs 5p": {"electrons_per_atom": 6.0, "centre_eV": -8.21, "lower_mark_eV": -8.8, "upper_mark_eV": -7.8}, "Hg 5d": {"electrons_per_atom": 10.0, "centre_eV": -5.5, "lower_mark_eV": -5.7, "upper_mark_eV": -4.9}, "S 3p": {"electrons_per_atom": 5.3, "centre_eV": -0.56, "lower_mark_eV": -2.4, "upper_mark_eV": -0.1}}, "shares_within_0.3_eV_of_the_valence_band_top_percent": {"S 3p": 89, "Hg 5d": 3, "the rest": 8}, "shares_within_0.3_eV_of_the_conduction_band_bottom_percent": {"S 3p": 10, "the rest": 90}, "shares_of_the_highest_filled_state_percent": {"S 3p": 91, "Hg 5d": 4, "the rest": 6}, "shares_of_the_lowest_empty_state_percent": {"S 3p": 6, "the rest": 94}}, "ground_state": {"method": "r²SCAN+rVV10", "program": "our DFT code", "energy_above_hull_meV_per_atom": 0, "magnetic_order": "none"}, "notes_on_the_results": {"notes": ["The highest energy at which Cs 5p holds most of the states is −7.62 eV, and the next band begins 2.05 eV above that.", "The rest of the states lies in shells that aren't named, such as most elements' outer s, or in no orbital, as between the atoms. At the conduction-band bottom it is so large that the named shells are a poor description. Most metals' empty p shells aren't projected on, so their neighbours' counts and shares take in part of that weight."]}, "run_times": {"this_property": ["Our DFT code, r²SCAN+rVV10 single point with density of states (22 atoms, 3×3×3 k-mesh, 252-point k-mesh for the density of states): 1.8 min on 16 vCPUs (Intel Xeon)."]}}